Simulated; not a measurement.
{"material": "amorphous SiO₂/largely crystalline HfO₂ with an oxide layer of 50% Ta and 50% W, at 3.6×10¹⁴ cations/cm²", "family": "thinner and thicker dipole layers between amorphous silica and largely crystalline hafnia", "design": {"dopant": "W", "codopant": "Ta", "share": 50, "cations": 4}, "added_cations_1e14_per_cm2": {"Ta": 1.81, "W": 1.81}, "method": "Learned potentials made this structure. NEP89 quenched the two films, and PET-MAD relaxed them, and then, with every mass set to 25 u, melted the middle of the stack at 5000 K, held it at 3200 K for 4.5 ps, cooled it to 1400 K in 9 ps and then to 100 K, and relaxed it. r²SCAN at 500 eV (PAW, Γ point, dipole correction) then relaxed it for up to 12 steps, towards 0.12 eV/Å. Atoms tagged 0 stayed where the potentials put them, and those tagged 2 moved as one body. The undoped stacks' and crystalline oxides' values were calculated beforehand in the DFT code, with the same PAW files. A threshold shift is the vacuum step of a blank, which is the same stack with a layer of HfO₂, less this stack's. The blank's layer has as many cations as this one. What HSE06 adds to the blank is taken from a blank with eight. No cell was tested for whether bonds still join the silica to the hafnia.", "check_against_measurements": "At this dose the method failed its check. With La, Al and Y, mean shifts from the blank were 0.165 V off, where predicting no shift gives 0.166, though the three came out in the measured order. From the stack with no layer, which wasn't the check's zero, they were 0.05 V off. The measured values were interpolated or scaled from other doses, and the other elements and quantities are unchecked at this one. Measured with Ta alone, in other stacks: about +0.1 V from a cap of unknown dose (Sato et al., VLSI Symposium 2008). No measured shift was compared for W.", "limits": "There is no silicon channel, gate metal or fixed charge, and the layer was put at the interface by hand. The potentials have no explicit long-range electrostatics. PET-MAD's energies favour large dipoles more than r²SCAN's do, so it probably exaggerates differences between layers. The slab's free faces can set its gap. The melt's height is fixed by an assumed volume for each oxide, which the added thickness mostly repeats.", "note": "This is one small glass. Its step scatters from glass to glass by 0.6 to 1.2 V, depending on the layer, so only the mean of many is a prediction. A state's shares are as the DFT code divides it among the atoms, and another division would give other shares.", "zero_of_the_shifts": "The blank only adds HfO₂ to HfO₂, which should shift nothing, yet its vacuum step lies 0.21 ± 0.05 V from that of the stack with no layer, for an unknown cause. So the zero of these shifts is unsure by about that much, and those from the blank were mostly more negative than the measured ones. This layer's mean shift is negative from the blank and positive from the stack with no layer, so the calculation doesn't show which way it moves a threshold.", "threshold_shift_of_all_cells_V": {"mean": -0.165, "standard_error": 0.078, "cells": 126, "mean_from_the_stack_with_no_layer": 0.047}, "r2SCAN": {"vacuum_step_hafnia_less_silica_eV": -1.279, "slab_gap_eV": 3.113, "highest_filled_state_shares": {"O": 0.95, "Si": 0.0, "Hf": 0.05, "W": 0.0, "Ta": 0.0}, "lowest_empty_state_shares": {"O": 0.38, "Si": 0.0, "Hf": 0.06, "W": 0.55, "Ta": 0.01}, "threshold_shift_V": -0.641, "largest_force_left_eV_per_angstrom": 0.116, "dopants": {"Ta": {"effective_coordination_number": 4.67, "oxygen_bond_angstrom": 1.926, "share_of_its_oxygens_on_Si": 0.18, "share_of_its_oxygens_on_Hf": 0.91}, "W": {"effective_coordination_number": 4.54, "oxygen_bond_angstrom": 1.843, "share_of_its_oxygens_on_Si": 0.2, "share_of_its_oxygens_on_Hf": 0.6}}, "Si_O_Si_bridges": 44, "oxygens_on_one_Si": 8, "O_O_bonds": 0}, "structure_from_the_learned_potentials": {"cell_angstrom": [10.5, 10.5, 29.0], "elements": "O O O O O O O O Si O Si O O O Si O Si O O Si O Si O O Si Si Si O O O Si O O O Si O Si O O O Si O O O O O O O O Si Si Si Si O Si O O O O Si O O Si O Si O Si O O O Si Si Hf O O Hf Hf O O O O Hf O O O O O Hf O Hf O O O O Hf O O Hf O Hf O Hf O O O O O O Hf O O O O Hf Hf Hf O Hf O O Hf O O O Hf O Hf O O O Hf Hf O O Hf O Hf O O O Hf O Hf O O O W Ta O O O O O O O Ta O O W", "tags": "001010101101101100101000000111100101010101101000101000101111001110101011212122221212212111121121211212122211222212112122112122122122112111121211111111111111111", "positions_angstrom": [[5.346, 7.885, 5.756], [6.791, 5.822, 6.157], [9.119, 0.782, 12.432], [0.037, 2.566, 6.972], [5.881, 5.183, 12.222], [3.437, 4.273, 8.391], [8.525, 5.48, 12.245], [1.665, 0.792, 6.004], [3.861, 8.708, 11.483], [6.232, 0.704, 10.493], [1.586, 2.216, 6.766], [7.206, 4.803, 10.084], [0.313, 9.446, 11.237], [2.336, 8.826, 7.502], [7.158, 10.23, 9.578], [1.975, 3.37, 10.468], [7.77, 0.373, 6.605], [4.191, 5.452, 6.132], [7.676, 3.053, 12.002], [1.474, 7.513, 7.979], [7.148, 1.783, 14.185], [8.383, 5.905, 6.426], [7.542, 0.557, 8.2], [5.347, 9.317, 7.952], [9.937, 8.491, 6.216], [5.214, 8.133, 9.067], [2.143, 9.734, 6.141], [0.378, 4.358, 12.293], [5.053, 7.883, 12.176], [3.918, 8.205, 9.945], [9.304, 9.886, 11.614], [5.153, 6.782, 8.152], [8.458, 3.424, 8.291], [4.942, 1.966, 12.527], [2.932, 2.97, 9.206], [3.985, 10.316, 11.492], [5.375, 6.476, 6.554], [6.924, 7.011, 13.688], [8.534, 5.994, 8.051], [2.421, 8.216, 11.977], [9.028, 3.075, 6.793], [4.363, 6.26, 14.008], [9.853, 5.012, 10.034], [8.937, 9.77, 6.306], [0.149, 6.909, 11.754], [9.098, 7.178, 5.679], [3.725, 9.862, 5.7], [1.899, 6.135, 7.199], [8.629, 10.104, 10.195], [8.52, 4.809, 9.161], [5.545, 6.577, 13.0], [2.922, 4.879, 6.96], [5.168, 9.394, 6.324], [10.449, 7.977, 7.67], [7.718, 8.433, 13.806], [0.84, 8.941, 5.437], [6.588, 8.662, 9.803], [1.454, 4.2, 15.016], [1.477, 2.183, 12.939], [1.747, 3.526, 12.079], [6.382, 10.398, 5.891], [2.355, 1.893, 8.152], [1.083, 8.022, 11.085], [4.134, 2.142, 9.977], [8.321, 2.014, 13.069], [8.192, 1.866, 6.096], [4.805, 1.177, 11.097], [2.261, 3.598, 6.168], [1.459, 7.458, 9.601], [8.988, 4.465, 5.941], [9.996, 5.47, 11.587], [7.283, 4.604, 11.684], [3.96, 2.406, 23.138], [6.551, 9.538, 14.05], [2.671, 4.159, 23.508], [0.822, 2.41, 14.822], [1.294, 4.158, 22.038], [0.172, 9.408, 21.742], [7.952, 5.901, 21.547], [7.946, 9.403, 21.547], [4.02, 1.501, 18.295], [3.956, 9.406, 23.139], [5.784, 3.71, 15.113], [5.425, 5.907, 21.74], [5.11, 7.656, 23.559], [6.718, 4.064, 19.956], [2.698, 9.406, 21.555], [4.725, 6.043, 17.45], [9.182, 4.28, 19.19], [7.909, 3.295, 15.674], [0.905, 0.903, 16.278], [7.916, 7.655, 23.5], [6.893, 0.815, 19.886], [3.457, 5.314, 16.176], [1.293, 7.659, 22.04], [2.889, 4.456, 12.816], [2.665, 0.656, 23.51], [3.281, 0.724, 16.592], [1.498, 7.73, 19.954], [3.962, 5.906, 23.136], [7.099, 9.47, 17.349], [6.545, 4.158, 22.033], [3.581, 7.248, 18.573], [10.357, 7.659, 23.563], [5.112, 4.157, 23.561], [2.668, 7.659, 23.511], [9.876, 1.89, 18.804], [1.418, 4.077, 19.949], [9.205, 9.406, 23.131], [2.702, 5.91, 21.555], [0.174, 2.408, 21.742], [5.421, 9.408, 21.743], [5.766, 7.386, 16.304], [9.207, 2.407, 23.132], [5.778, 9.41, 15.854], [2.915, 9.15, 19.42], [5.108, 0.658, 23.563], [3.112, 2.788, 19.405], [7.915, 0.659, 23.496], [10.355, 0.657, 23.56], [7.818, 6.851, 16.427], [3.83, 9.479, 15.92], [7.918, 4.16, 23.509], [6.707, 7.544, 19.921], [6.538, 0.658, 22.031], [7.949, 2.415, 21.548], [6.703, 9.439, 19.218], [0.177, 5.909, 21.747], [10.359, 4.156, 23.562], [1.542, 0.539, 19.837], [1.292, 0.658, 22.038], [9.206, 5.905, 23.134], [8.805, 6.891, 18.106], [7.451, 2.58, 17.423], [6.541, 7.658, 22.03], [4.787, 9.523, 19.062], [2.222, 5.944, 19.392], [9.376, 2.675, 14.141], [9.968, 3.306, 16.481], [2.7, 2.404, 21.556], [7.766, 5.839, 19.405], [5.422, 2.408, 21.742], [7.853, 2.528, 19.331], [8.205, 5.183, 15.546], [5.34, 0.975, 15.882], [9.87, 9.795, 18.279], [2.713, 5.469, 14.474], [5.091, 2.177, 14.435], [2.105, 9.906, 17.781], [1.731, 2.599, 17.94], [3.815, 4.612, 18.91], [8.539, 8.241, 15.177], [1.697, 6.814, 14.375], [6.592, 5.514, 17.8], [0.992, 5.518, 17.863], [0.206, 3.854, 18.105], [3.203, 2.048, 15.02], [8.597, 8.742, 12.499], [0.516, 0.536, 18.174]]}, "structure_after_r2SCAN": {"cell_angstrom": [10.5, 10.5, 29.0], "elements": "O O O O O O O O Si O Si O O O Si O Si O O Si O Si O O Si Si Si O O O Si O O O Si O Si O O O Si O O O O O O O O Si Si Si Si O Si O O O O Si O O Si O Si O Si O O O Si Si Hf O O Hf Hf O O O O Hf O O O O O Hf O Hf O O O O Hf O O Hf O Hf O Hf O O O O O O Hf O O O O Hf Hf Hf O Hf O O Hf O O O Hf O Hf O O O Hf Hf O O Hf O Hf O O O Hf O Hf O O O W Ta O O O O O O O Ta O O W", "tags": "001010101101101100101000000111100101010101101000101000101111001110101011212122221212212111121121211212122211222212112122112122122122112111121211111111111111111", "positions_angstrom": [[5.346, 7.885, 5.756], [6.791, 5.822, 6.157], [9.19, 0.786, 12.449], [0.037, 2.566, 6.972], [5.914, 5.15, 12.257], [3.437, 4.273, 8.391], [8.545, 5.535, 12.227], [1.665, 0.792, 6.004], [3.896, 8.708, 11.482], [6.248, 0.722, 10.489], [1.586, 2.216, 6.766], [7.228, 4.745, 10.116], [0.319, 9.398, 11.259], [2.336, 8.826, 7.502], [7.168, 10.233, 9.587], [1.983, 3.379, 10.478], [7.77, 0.373, 6.605], [4.191, 5.452, 6.132], [7.778, 3.079, 12.121], [1.474, 7.513, 7.979], [7.259, 1.738, 14.262], [8.383, 5.905, 6.426], [7.542, 0.557, 8.2], [5.347, 9.317, 7.952], [9.937, 8.491, 6.216], [5.214, 8.133, 9.067], [2.143, 9.734, 6.141], [0.305, 4.252, 12.28], [5.094, 7.847, 12.124], [3.912, 8.244, 9.93], [9.326, 9.871, 11.651], [5.153, 6.782, 8.152], [8.458, 3.424, 8.291], [5.011, 1.962, 12.562], [2.932, 2.97, 9.206], [4.034, 10.314, 11.53], [5.375, 6.476, 6.554], [6.942, 7.0, 13.682], [8.534, 5.994, 8.051], [2.459, 8.216, 11.983], [9.028, 3.075, 6.793], [4.368, 6.283, 13.995], [9.86, 5.035, 10.021], [8.937, 9.77, 6.306], [0.257, 6.838, 11.796], [9.098, 7.178, 5.679], [3.725, 9.862, 5.7], [1.899, 6.135, 7.199], [8.623, 10.089, 10.243], [8.52, 4.809, 9.161], [5.567, 6.563, 12.992], [2.922, 4.879, 6.96], [5.168, 9.394, 6.324], [10.449, 7.977, 7.67], [7.703, 8.428, 13.852], [0.84, 8.941, 5.437], [6.593, 8.664, 9.797], [1.521, 4.183, 15.068], [1.576, 2.198, 12.995], [1.746, 3.536, 12.093], [6.382, 10.398, 5.891], [2.355, 1.893, 8.152], [1.119, 7.992, 11.102], [4.122, 2.135, 10.007], [8.433, 2.007, 13.151], [8.192, 1.866, 6.096], [4.831, 1.188, 11.125], [2.261, 3.598, 6.168], [1.467, 7.453, 9.602], [8.988, 4.465, 5.941], [10.018, 5.446, 11.585], [7.329, 4.596, 11.724], [4.133, 2.35, 23.304], [6.528, 9.528, 14.07], [2.844, 4.103, 23.674], [0.975, 2.369, 14.899], [1.467, 4.102, 22.204], [0.345, 9.352, 21.907], [8.125, 5.845, 21.713], [8.119, 9.347, 21.713], [4.168, 1.501, 18.379], [4.129, 9.35, 23.304], [5.858, 3.643, 15.198], [5.598, 5.851, 21.906], [5.284, 7.6, 23.725], [6.863, 4.013, 20.11], [2.871, 9.35, 21.721], [4.796, 6.008, 17.54], [9.307, 4.229, 19.338], [8.027, 3.215, 15.786], [1.012, 0.87, 16.398], [8.089, 7.599, 23.665], [7.041, 0.769, 20.053], [3.532, 5.351, 16.212], [1.466, 7.603, 22.206], [2.825, 4.546, 12.818], [2.838, 0.6, 23.675], [3.426, 0.674, 16.703], [1.624, 7.659, 20.123], [4.135, 5.85, 23.302], [7.128, 9.439, 17.541], [6.718, 4.101, 22.199], [3.69, 7.202, 18.695], [10.53, 7.603, 23.729], [5.285, 4.1, 23.726], [2.841, 7.603, 23.677], [10.009, 1.844, 18.949], [1.561, 4.019, 20.105], [9.378, 9.35, 23.296], [2.875, 5.854, 21.72], [0.347, 2.352, 21.908], [5.594, 9.352, 21.909], [5.846, 7.322, 16.382], [9.38, 2.351, 23.297], [5.924, 9.356, 15.952], [2.985, 9.108, 19.574], [5.281, 0.601, 23.728], [3.234, 2.723, 19.532], [8.088, 0.603, 23.662], [10.528, 0.601, 23.726], [7.879, 6.758, 16.543], [3.986, 9.41, 16.112], [8.091, 4.103, 23.674], [6.859, 7.501, 20.084], [6.711, 0.602, 22.196], [8.122, 2.359, 21.713], [6.763, 9.4, 19.408], [0.35, 5.853, 21.913], [10.532, 4.099, 23.728], [1.687, 0.492, 19.976], [1.464, 0.602, 22.204], [9.379, 5.849, 23.299], [8.913, 6.79, 18.193], [7.583, 2.553, 17.561], [6.714, 7.602, 22.196], [4.847, 9.512, 19.318], [2.359, 5.882, 19.544], [9.501, 2.605, 14.251], [10.083, 3.284, 16.612], [2.873, 2.348, 21.722], [7.878, 5.794, 19.537], [5.595, 2.352, 21.908], [7.985, 2.475, 19.477], [8.252, 5.109, 15.618], [5.457, 0.923, 15.945], [10.02, 9.754, 18.384], [2.74, 5.496, 14.529], [5.193, 2.119, 14.492], [2.246, 9.903, 17.912], [1.838, 2.543, 18.081], [3.921, 4.546, 19.002], [8.421, 8.255, 15.292], [1.704, 6.831, 14.486], [6.675, 5.504, 17.942], [1.139, 5.466, 18.014], [0.324, 3.814, 18.241], [3.294, 1.986, 15.104], [8.647, 8.752, 12.594], [0.65, 0.511, 18.28]]}, "run_times": ["melt and quench of 2 cells with the learned potential PET-MAD, 64 runs (159 atoms): 2,509 to 5,052 s each on 4 vCPUs (AMD EPYC, Intel Xeon).", "r²SCAN relaxation, 128 runs (159 atoms): 104 to 680 s each on 16 vCPUs (AMD EPYC, Intel Xeon).", "HSE06 single point, 4 runs (159 atoms): 399 to 726 s each on 16 vCPUs (AMD EPYC)."]}